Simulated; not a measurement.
{"formula": "Lu2TiO5", "space_group": "C2/c", "property": "relaxed structure and formation energy", "method": {"name": "r²SCAN", "program": "dft", "known_error": "On oxides and halides in our tests, it missed measured formation enthalpies by 0.07 eV per atom and volumes by 1% on average. Its competing phases and elements may have used one too. Put on one zero, their energies agreed within 0.13 meV per atom in nine of ten, but about one magnetic run in fifty ended in another state."}, "notes": ["A learned potential took the relaxation's first steps, and DFT finished it. No distortion of lower symmetry was looked for, except any that an order of spins or orbitals brings, so the crystal may be unstable against one.", "The hull is built from a list of measured and predicted phases of these elements, in the same method. Most of those were relaxed by a learned potential and then loosely by DFT, which in a few left the potential's cell as it was.", "In our tests the cohesive energies of 22 transition metals missed by 0.4 eV per atom on average, and a compound carries its elements' errors in proportion.", "A label such as O1 counts that element's sites, in the structure's order.", "The formation energy is relative to hcp Lu (ferromagnetic in r²SCAN, unlike the real metal; the moments lower that metal by about 25 meV per Lu atom), ω-Ti (lower in r²SCAN than its usual form) and O₂ molecules.", "In a wide-gap oxide of Ti, V, Nb, Ta, Mo or W, the gap in r²SCAN is typically 0 to 15% below the measured edge of absorption, by our tests."], "structure": {"cell": {"a": 11.428, "b": 5.192, "c": 7.387, "beta": 113.73}, "sites": [["Lu", "8f", 0.1395, 0.489, 0.2552], ["Ti", "4a", 0, 0, 0], ["O", "4e", 0, 0.169, 0.25], ["O", "8f", 0.0741, 0.3188, 0.9584], ["O", "8f", 0.1704, 0.1501, 0.6405]], "relaxed_in": "r²SCAN", "before_relaxation": {"source": "a calculated one from the Alexandria database", "space_group": "C2/c", "cell": {"a": 11.428, "b": 5.227, "c": 7.447, "beta": 113.73}, "sites": [["Lu", "8f", 0.1377, 0.4932, 0.2493], ["Ti", "4a", 0, 0, 0], ["O", "4e", 0, 0.1735, 0.25], ["O", "8f", 0.0733, 0.3211, 0.956], ["O", "8f", 0.1717, 0.1461, 0.6431]]}}, "values": {"formation_energy_eV_per_atom": -3.632, "energy_above_hull_meV_per_atom": 65, "cohesive_energy_eV_per_atom": 7.08, "band_gap_eV": 3.31, "gap_is_direct": false, "least_direct_gap_eV": 3.41, "density_g_per_cm3": 7.91, "volume_Å3_per_atom": 12.54, "magnetic_order": "none", "dimensions_of_bonding": 3, "is_polar": false, "nearest_neighbours_Å": {"Ti–O": 1.94, "Lu–O": 2.12}, "neighbours": {"Lu": "6 O at 2.12 to 2.52 Å [LuO₆ octahedron, uneven bonds, angles 71 to 120°; 1 more O at 3.24 Å]", "Ti": "6 O (2 at 1.94, 2 at 1.96 and 2 at 2.04 Å) [TiO₆ octahedron, angles 86 to 94°]", "O1": "2 Ti at 2.04 Å (129° apart) and 2 Lu at 2.29 Å", "O2": "1 Ti at 1.94 Å and 3 Lu (1 at 2.17, 1 at 2.20 and 1 at 2.52 Å)", "O3": "1 Ti at 1.96 Å and 2 Lu at 2.12 and 2.14 Å"}, "shortest_distances_of_other_pairs_Å": {"Lu–Lu": 3.16, "Lu–Ti": 3.18, "Ti–Ti": 3.69}, "lowest_mixture_of_other_formulas": [{"formula": "Lu2Ti2O7", "space_group": "P2_1", "share_of_atoms": 0.688, "formation_energy_eV_per_atom": -3.617, "structure_is_by_analogy": true}, {"formula": "Lu2O3", "space_group": "Ia-3", "share_of_atoms": 0.312, "formation_energy_eV_per_atom": -3.86, "structure_is_from": "the Materials Project"}], "energy_above_that_mixture_meV_per_atom": 61}, "notes_on_the_results": {"notes": ["Through its 6 O, Lu shares a face with 1 Lu, edges with 1 Lu and 2 Ti, and corners with 4 Lu (Lu–O–Lu 116 to 118°) and 3 Ti. Through its 6 O, Ti shares edges with 4 Lu, and corners with 6 Lu and 2 Ti (Ti–O–Ti 129°).", "The crystal lies 65 meV per atom above another structure of this formula, one from the Materials Project in space group Pnma. That structure has a formation energy of −3.697 eV per atom and 12.8 Å³ per atom, and is listed with 32 atoms in its primitive cell. On its own mesh of k-points, that structure's gap is 3.6 eV in r²SCAN.", "No moments survive from a start with parallel spins.", "The band gap is indirect, from Γ to the zone-boundary point k = (0.5, 0.5, 0). The least direct gap lies at Γ. Here k is in the reciprocal axes of the conventional cell."]}, "run_times": {"relaxation_and_ground_state": ["The learned potential PET-MAD, first guess at the structure, which DFT may not use (16 atoms): 9 s on 4 vCPUs (Intel Xeon).", "r²SCAN single point (16 atoms, 60 k-points, spin-polarised): 16 s on 4 vCPUs (AMD EPYC).", "r²SCAN single point (16 atoms, 200 k-points): 8 s on 16 vCPUs (AMD EPYC).", "r²SCAN relaxation (16 atoms, 60 k-points, 5 steps): 12 s on 16 vCPUs (AMD EPYC).", "r²SCAN single point with band energies (16 atoms, 60 k-points, bands at 87 k-points): 11 s on 16 vCPUs (AMD EPYC).", "r²SCAN single point with band energies (16 atoms, 60 k-points, bands at 21 k-points): 17 s on 4 vCPUs (AMD EPYC).", "Together these used 11 vCPU-minutes."]}}